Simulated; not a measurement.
{"formula": "SrPb2MgCl8", "space_group": "P2/m", "property": "refractive index and optical absorption", "method": {"name": "r²SCAN+rVV10 by independent particles, moved to HSE06's gap, without excitons, local fields, phonons or spin–orbit coupling", "program": "dft", "known_error": "In our tests on 54 crystals with direct gaps over 1.2 eV, it missed the refractive index measured below the gap by 3% on average, while Abbe numbers were about a quarter too high, and absorption near the edge was often only half the measured."}, "notes": ["If p, d or f levels of Pb form a band edge, spin–orbit coupling mixes them, which can brighten a weak or forbidden transition, though not one that parity forbids, and can shrink the spread between polarisations.", "The onsets share the error of HSE06's gap. In our tests on ten halides of Tl or Pb, HSE06 without spin–orbit coupling missed the measured gap by 0.3 eV on average, either way.", "In our tests on five halides of Tl or Pb, HSE06's gap with the coupling was 0.4 to 1.0 eV narrower than the measured one.", "Coordinates of k are in the reciprocal axes of the conventional cell.", "The remaining notes are on the crystal's structure and ground state.", "Without spin–orbit coupling, the gap in r²SCAN+rVV10 of a halide of Tl or Pb is typically about 10% too narrow.", "With spin–orbit coupling a gap in r²SCAN+rVV10 is usually too narrow, so it needn't be nearer the real one than the gap without."], "caution": "Some of these results are doubtful; see the notes after them.", "values": {"refractive_index_at_long_wavelengths": 1.87, "electronic_permittivity": 3.49, "refractive_index_at_589_nm": 1.92, "refractive_index_at_589_nm_by_polarisation": {"at 23° from c": 1.9, "at 24° from a": 1.91, "along b": 1.93}, "birefringence_at_long_wavelengths": 0.034, "birefringence_at_589_nm": 0.037, "abbe_number": 26, "onset_of_direct_absorption_at_1_per_μm_eV": 4.99, "onset_above_band_gap_eV": 0.35, "onset_of_direct_absorption_at_10_per_μm_eV": 5.13, "direct_absorption_at_589_nm_per_μm": 0, "efficiency_of_an_ideal_solar_cell_0.5_μm_thick_by_direct_absorption_percent": 0.0}, "structure": {"cell": {"a": 6.307, "b": 8.394, "c": 6.526, "beta": 90.26}, "sites": [["Sr", "1a", 0, 0, 0], ["Pb", "2l", 0.5, 0.2653, 0.5], ["Mg", "1b", 0, 0.5, 0], ["Cl", "2m", 0.2531, 0, 0.6389], ["Cl", "2n", 0.2211, 0.5, 0.6781], ["Cl", "4o", 0.2315, 0.279, 0.1402]], "relaxed_in": "r²SCAN+rVV10", "starting_structure": "a calculated one from the Alexandria database"}, "ground_state": {"method": "r²SCAN+rVV10", "program": "dft", "energy_above_hull_meV_per_atom": 77, "magnetic_order": "none"}, "notes_on_the_results": {"notes": ["Every transition is moved up by 0.58 eV, which makes the least direct gap 4.64 eV, as in HSE06. That is also its band gap.", "The transition across r²SCAN+rVV10's least direct gap, at the zone-boundary point k = (0.5, 0, 0), is forbidden or nearly so: its Kane energy 2|p|²/m is under 0.01 eV. The first transition at that point whose mean Kane energy is 1 eV or more lies 0.78 eV higher.", "Direct absorption that is under 1 per μm, but can still matter in a thick piece, begins at the least direct gap of 4.64 eV.", "Some polarisation reaches 1 per μm at 4.98 eV, and at 5.08 eV all of them do, a spread of 0.10 eV. The first polarisation lies at 27° from c and the last at 15° from a, 78° apart.", "Up to 12 eV, the mean ε₂, smoothed by 0.1 eV, has a peak of 6.7 at 6.7 eV.", "Spin–orbit coupling, which is left out, narrows the least direct gap by 0.69 eV, and may move the onsets by as much."]}, "run_times": {"this_property": ["HSE06 single point with band energies (12 atoms, 16 k-points, bands at 6 k-points): 13 s on 16 vCPUs (Intel Xeon).", "r²SCAN+rVV10 single point with independent-particle optics (12 atoms, 54 k-points, 119 bands, k·p interpolation between the k-points): 3.4 min on 4 vCPUs (Intel Xeon).", "r²SCAN+rVV10 single point with independent-particle optics (12 atoms, 54 k-points, 1 k-point for the optics, 35 empty bands): 52 s on 4 vCPUs (Intel Xeon).", "Together these used 21 vCPU-minutes."]}}